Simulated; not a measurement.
{"formula": "Sc2Hf2BiSb", "space_group": "I4mm", "property": "orbital make-up of the electronic states", "method": {"name": "r²SCAN, with Löwdin's projections of the states", "program": "our DFT code", "known_error": "In our tests on 61 crystals, our DFT code and VASP agreed within 0.05 eV on a centre and 1 point on a share nine times in ten, but another choice of orbitals often changes a share by 10 to 60% of itself, and typically moves a centre by 0.1 eV, or by 0.3 for an early metal's d and 0.7 for a metal's p."}, "notes": ["Our DFT code projects the states on free atoms' orbitals, made orthogonal by Löwdin's method, and our own script averages over energy, so counts and shares are approximate.", "A shell's centre is the mean energy of the middle 80% of its filled states, over all its element's atoms, and its marks are the means around their 10% and 90% points. Its count includes its share of the bonds, so a formally empty shell has one too.", "Energies are from the Fermi level, and states are counted down to −17 eV. A shell may have gaps between its marks, so its centre is a mean and needn't be a level. Weight in a distant band can pull a mark far out, and the centre too.", "Densities of states are of both spins, and are converged to about 5%, except beside narrow peaks and in dips. Those at the Fermi level are averaged over about 0.1 eV, so beside a steep edge they take in its tail.", "The rest of the states lies in shells that aren't named, such as most elements' outer s, or in no orbital, as between the atoms. Most metals' empty p shells aren't projected on, so their neighbours' counts and shares take in part of that weight.", "The d shell of Sc is wide enough to take in part of the neighbours' states, so its weight in the filled states and at the Fermi level can be too high.", "These states are calculated without spin–orbit coupling, which would split Bi 6p, Hf 5d and Sb 5p."], "values": {"filled_shells": {"Sc 3d": {"electrons_per_atom": 1.9, "centre_eV": -1.66, "lower_mark_eV": -5.4, "upper_mark_eV": -0.1}, "Hf 5d": {"electrons_per_atom": 3.2, "centre_eV": -1.68, "lower_mark_eV": -5.1, "upper_mark_eV": -0.3}, "Bi 6s": {"electrons_per_atom": 1.6, "centre_eV": -11.81, "lower_mark_eV": -12.3, "upper_mark_eV": -10.1}, "Bi 6p": {"electrons_per_atom": 3.8, "centre_eV": -3.44, "lower_mark_eV": -5.1, "upper_mark_eV": -1.9}, "Sb 5s": {"electrons_per_atom": 1.5, "centre_eV": -10.27, "lower_mark_eV": -10.7, "upper_mark_eV": -8.3}, "Sb 5p": {"electrons_per_atom": 3.8, "centre_eV": -3.56, "lower_mark_eV": -5.2, "upper_mark_eV": -2.1}}, "states_at_the_fermi_level_per_eV_per_atom": 0.92, "mean_states_per_eV_per_atom_in_ranges_from_the_fermi_level": {"−1.5 to 0 eV": 0.71, "−0.3 to 0 eV": 0.93, "0 to 0.3 eV": 0.8, "0 to 1.5 eV": 0.68}, "shares_at_the_fermi_level_percent": {"Sc 3d": 49, "Hf 5d": 40, "Sb 5p": 1, "Bi 6p": 1, "the rest": 8}, "states_at_the_fermi_level_per_eV_per_atom_of_its_element": {"Sc 3d": 1.36, "Hf 5d": 1.1, "Bi 6s": 0.007, "Bi 6p": 0.074, "Sb 5s": 0.008, "Sb 5p": 0.081}}, "structure": {"cell": {"a": 4.183, "c": 15.956}, "sites": [["Sc", "2a", 0, 0, 0], ["Sc", "2a", 0, 0, 0.3446], ["Hf", "4b", 0, 0.5, 0.1672], ["Bi", "2a", 0, 0, 0.8115], ["Sb", "2a", 0, 0, 0.5299]], "relaxed_in": "r²SCAN", "starting_structure": "a calculated one from the Open Quantum Materials Database"}, "ground_state": {"method": "r²SCAN", "program": "our DFT code", "energy_above_hull_meV_per_atom": 84, "magnetic_order": "none"}, "notes_on_the_results": {"notes": ["Within 1.5 eV of the Fermi level the density of states, per eV and atom and averaged over about 0.1 eV, is highest (1.14) at −0.40 eV. It stays above half of that from −0.88 to +0.53 eV. Within 1.5 eV of the Fermi level it is lowest (0.34) at −1.30 eV."]}, "run_times": {"this_property": ["Our DFT code, r²SCAN single point with density of states (6 atoms, 9×9×9 k-mesh, 16×16×16 k-mesh for the density of states): 37 s on 16 vCPUs (AMD EPYC)."]}}